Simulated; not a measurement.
{"formula": "C32H26Mn2N4O10", "space_group": "P-1", "property": "electric field gradients and quadrupole couplings", "method": {"name": "r²SCAN+rVV10", "program": "dft", "known_error": "In our tests on 74 crystals, none a known magnet or with a U, 83 quadrupole couplings lay typically 10% from the measured ones, but small ones can be far off, and in four salts with nearly degenerate d orbitals Fe's Mössbauer splittings were mostly 1.6 to 3 times too large."}, "notes": ["The gradients are for atoms at rest. Vzz is the tensor's principal value of largest size. A coupling is the size of eQVzz/h, for the isotope's tabulated quadrupole moment Q (Stone, IAEA, INDC(NDS)-0833, 2021). A site's number counts its element's sites in the structure's order.", "The gradients are those of the magnetic state, whose order, uneven filling of the orbitals or slight distortion can give a site a gradient or an asymmetry that the structure's symmetry forbids. Where it makes a site's atoms differ, the largest is given. An NQR line leaves out the hyperfine field of that order, which would split it.", "Our tests had no ²H, and no ¹⁴N in a molecule. Where water or a CH₃, NH₃ or NH₄ group turns, a measured coupling is an average, and can be far smaller.", "The remaining notes are on the crystal's structure and ground state.", "Without a U, the gap in r²SCAN+rVV10 of a compound with moments on an open d shell can be several times too narrow.", "r²SCAN+rVV10 can choose the wrong magnetic order, or give one to a crystal that really has none."], "caution": "Some of these results are doubtful; see the notes after them.", "values": {"sites": {"N1": {"Vzz_1e21_V_per_m2": -7.24, "asymmetry": 0.09, "isotope": "14N", "quadrupole_coupling_size_MHz": 3.58, "highest_NQR_line_MHz": 2.76}, "N2": {"Vzz_1e21_V_per_m2": -7.69, "asymmetry": 0.15, "isotope": "14N", "quadrupole_coupling_size_MHz": 3.8, "highest_NQR_line_MHz": 2.99}, "H1": {"Vzz_1e21_V_per_m2": 2.78, "asymmetry": 0.01, "isotope": "2H", "quadrupole_coupling_size_MHz": 0.192, "highest_NQR_line_MHz": 0.145}, "H2": {"Vzz_1e21_V_per_m2": 2.75, "asymmetry": 0.07, "isotope": "2H", "quadrupole_coupling_size_MHz": 0.19, "highest_NQR_line_MHz": 0.146}, "H3": {"Vzz_1e21_V_per_m2": 2.71, "asymmetry": 0.05, "isotope": "2H", "quadrupole_coupling_size_MHz": 0.188, "highest_NQR_line_MHz": 0.143}, "H4": {"Vzz_1e21_V_per_m2": 3.28, "asymmetry": 0.12, "isotope": "2H", "quadrupole_coupling_size_MHz": 0.227, "highest_NQR_line_MHz": 0.177}, "H5": {"Vzz_1e21_V_per_m2": 2.79, "asymmetry": 0.07, "isotope": "2H", "quadrupole_coupling_size_MHz": 0.193, "highest_NQR_line_MHz": 0.148}, "H6": {"Vzz_1e21_V_per_m2": 2.71, "asymmetry": 0.08, "isotope": "2H", "quadrupole_coupling_size_MHz": 0.187, "highest_NQR_line_MHz": 0.145}, "H7": {"Vzz_1e21_V_per_m2": 2.64, "asymmetry": 0.05, "isotope": "2H", "quadrupole_coupling_size_MHz": 0.182, "highest_NQR_line_MHz": 0.139}, "H8": {"Vzz_1e21_V_per_m2": 2.76, "asymmetry": 0.03, "isotope": "2H", "quadrupole_coupling_size_MHz": 0.191, "highest_NQR_line_MHz": 0.145}, "H9": {"Vzz_1e21_V_per_m2": 2.74, "asymmetry": 0.15, "isotope": "2H", "quadrupole_coupling_size_MHz": 0.19, "highest_NQR_line_MHz": 0.149}, "H10": {"Vzz_1e21_V_per_m2": 2.85, "asymmetry": 0.05, "isotope": "2H", "quadrupole_coupling_size_MHz": 0.197, "highest_NQR_line_MHz": 0.15}, "H11": {"Vzz_1e21_V_per_m2": 2.75, "asymmetry": 0.08, "isotope": "2H", "quadrupole_coupling_size_MHz": 0.19, "highest_NQR_line_MHz": 0.146}, "H12": {"Vzz_1e21_V_per_m2": 2.82, "asymmetry": 0.06, "isotope": "2H", "quadrupole_coupling_size_MHz": 0.195, "highest_NQR_line_MHz": 0.149}, "H13": {"Vzz_1e21_V_per_m2": 2.81, "asymmetry": 0.06, "isotope": "2H", "quadrupole_coupling_size_MHz": 0.194, "highest_NQR_line_MHz": 0.148}, "Mn": {"Vzz_1e21_V_per_m2": 4.03, "asymmetry": 0.52, "Vzz_axis": "at 39° to its shortest bond (to O)", "isotope": "55Mn", "quadrupole_coupling_size_MHz": 32.1, "highest_NQR_line_MHz": 9.2}, "C1": {"Vzz_1e21_V_per_m2": 3.12, "asymmetry": 0.17}, "C2": {"Vzz_1e21_V_per_m2": 4.01, "asymmetry": 0.51}, "C3": {"Vzz_1e21_V_per_m2": -0.87, "asymmetry": 0.36}, "C4": {"Vzz_1e21_V_per_m2": 3.19, "asymmetry": 0.67}, "C5": {"Vzz_1e21_V_per_m2": 4.09, "asymmetry": 0.15}, "C6": {"Vzz_1e21_V_per_m2": -2.18, "asymmetry": 0.99}, "C7": {"Vzz_1e21_V_per_m2": 2.9, "asymmetry": 0.15}, "C8": {"Vzz_1e21_V_per_m2": 2.22, "asymmetry": 0.91}, "C9": {"Vzz_1e21_V_per_m2": 3.36, "asymmetry": 0.69}, "C10": {"Vzz_1e21_V_per_m2": 0.61, "asymmetry": 0.83}, "C11": {"Vzz_1e21_V_per_m2": 3.12, "asymmetry": 0.37}, "C12": {"Vzz_1e21_V_per_m2": 2.94, "asymmetry": 0.09}, "C13": {"Vzz_1e21_V_per_m2": 3.05, "asymmetry": 0.1}, "C14": {"Vzz_1e21_V_per_m2": 3.92, "asymmetry": 0.39}, "C15": {"Vzz_1e21_V_per_m2": 3.03, "asymmetry": 0.4}, "C16": {"Vzz_1e21_V_per_m2": 3.57, "asymmetry": 0.21}, "O1": {"Vzz_1e21_V_per_m2": 10.1, "asymmetry": 1.0, "isotope": "17O", "quadrupole_coupling_size_MHz": 6.24, "highest_NQR_line_MHz": 1.65}, "O2": {"Vzz_1e21_V_per_m2": -13.0, "asymmetry": 0.28, "isotope": "17O", "quadrupole_coupling_size_MHz": 8.02, "highest_NQR_line_MHz": 2.37}, "O3": {"Vzz_1e21_V_per_m2": -12.7, "asymmetry": 0.71, "isotope": "17O", "quadrupole_coupling_size_MHz": 7.84, "highest_NQR_line_MHz": 2.17}, "O4": {"Vzz_1e21_V_per_m2": -11.7, "asymmetry": 0.86, "isotope": "17O", "quadrupole_coupling_size_MHz": 7.22, "highest_NQR_line_MHz": 1.95}, "O5": {"Vzz_1e21_V_per_m2": -12.9, "asymmetry": 0.41, "isotope": "17O", "quadrupole_coupling_size_MHz": 8.0, "highest_NQR_line_MHz": 2.33}}}, "structure": {"cell": {"a": 7.488, "b": 9.703, "c": 10.762, "alpha": 84.64, "beta": 71.93, "gamma": 68.71}, "sites": [["N", "2i", 0.0009, 0.3173, 0.4101], ["N", "2i", 0.1868, 0.441, 0.7094], ["H", "2i", 0.0845, 0.8673, 0.079], ["H", "2i", 0.0972, 0.0699, 0.6439], ["H", "2i", 0.1929, 0.7286, 0.2158], ["H", "2i", 0.1489, 0.5824, 0.0273], ["H", "2i", 0.2154, 0.1124, 0.401], ["H", "2i", 0.2196, 0.3245, 0.8755], ["H", "2i", 0.299, 0.0288, 0.9901], ["H", "2i", 0.3022, 0.9923, 0.8323], ["H", "2i", 0.3416, 0.4348, 0.0326], ["H", "2i", 0.3446, 0.8761, 0.4865], ["H", "2i", 0.3721, 0.7412, 0.6906], ["H", "2i", 0.4566, 0.4812, 0.1994], ["H", "2i", 0.5241, 0.1165, 0.7578], ["Mn", "2i", 0.0728, 0.3519, 0.2001], ["C", "2i", 0.0251, 0.173, 0.6015], ["C", "2i", 0.0576, 0.8348, 0.8932], ["C", "2i", 0.0881, 0.9255, 0.9872], ["C", "2i", 0.0893, 0.1952, 0.4668], ["C", "2i", 0.1353, 0.7169, 0.3205], ["C", "2i", 0.1582, 0.5745, 0.5144], ["C", "2i", 0.2316, 0.586, 0.3777], ["C", "2i", 0.2573, 0.4461, 0.578], ["C", "2i", 0.2806, 0.3247, 0.7699], ["C", "2i", 0.2894, 0.9475, 0.9303], ["C", "2i", 0.4025, 0.4692, 0.3041], ["C", "2i", 0.4261, 0.3326, 0.5022], ["C", "2i", 0.4503, 0.2071, 0.7031], ["C", "2i", 0.4712, 0.8084, 0.925], ["C", "2i", 0.4957, 0.3468, 0.3642], ["C", "2i", 0.4778, 0.7891, 0.4309], ["O", "2i", 0.0328, 0.712, 0.9341], ["O", "2i", 0.0505, 0.881, 0.7827], ["O", "2i", 0.1995, 0.4955, 0.0782], ["O", "2i", 0.3627, 0.1907, 0.1545], ["O", "2i", 0.4479, 0.7049, 0.9994]], "relaxed_in": "r²SCAN+rVV10", "starting_structure": "a measured one from the Crystallography Open Database"}, "ground_state": {"method": "r²SCAN+rVV10", "program": "dft", "energy_above_hull_meV_per_atom": 163, "magnetic_order": "ferromagnetic", "kind_of_order_is_decided_in_this_method": false}, "notes_on_the_results": {"notes": ["By Löwdin's projections, Mn's d orbitals hold 5.22 electrons, and dxy + dx²−y² − (dxz + dyz)/2 − dz² is +0.04, with z along the axis of Vzz. These counts move charge from anions to cations, so they compare only between sites with like neighbours, and to about 0.03 electron. A positive imbalance makes Vzz more positive, but uneven p orbitals, which aren't counted, often outweigh it.", "Where the asymmetry is near 1, Vzz's sign and axis say little.", "The remaining notes are on the crystal's structure and ground state.", "The magnetic order is undecided, since the lowest states are too close to rank with confidence.", "The gap depends on the order: in r²SCAN+rVV10 and on the same k-points, another state, with opposed spins and no net moment, has a gap that is 0.09 eV wider."]}, "run_times": {"this_property": ["r²SCAN+rVV10 single point with electric field gradients (74 atoms, 60 k-points, spin-polarised): 2.0 min on 16 vCPUs (AMD EPYC).", "r²SCAN+rVV10 single point (74 atoms, 60 k-points, spin-polarised): 2.8 min on 16 vCPUs (AMD EPYC).", "Together these used 77 vCPU-minutes."]}}